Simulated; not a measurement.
{"formula": "PdH6C4O4", "space_group": "P2_1/m", "property": "lattice thermal conductivity", "of": {"temperature_K": 300}, "method": {"name": "harmonic phonons by finite displacements in r²SCAN+rVV10", "program": "Our DFT code for the forces and phonopy 4.13 for the interpolation, with our own scripts for the force constants and sums", "known_error": "In our tests of r²SCAN, 11 of 136 crystals with a measured structure had an imaginary mode, and in 7 crystals whose lowest mode was at 20i to 73i cm⁻¹, VASP's lay within 9 cm⁻¹ of it."}, "notes": ["Wavevectors q are in the reciprocal axes of the conventional cell."], "caution": "Some of these results are doubtful; see the notes after them.", "values": {"conductivity_W_per_m_K": null}, "structure": {"cell": {"a": 7.353, "b": 5.775, "c": 7.705, "beta": 97.21}, "sites": [["Pd", "2a", 0, 0, 0], ["H", "2e", 0.3534, 0.25, 0.5805], ["H", "2e", 0.543, 0.25, 0.3552], ["H", "4f", 0.1707, 0.0954, 0.46], ["H", "4f", 0.3989, 0.5965, 0.8287], ["C", "2e", 0.1132, 0.25, 0.7005], ["C", "2e", 0.2057, 0.25, 0.5377], ["C", "2e", 0.3344, 0.25, 0.1377], ["C", "2e", 0.5327, 0.25, 0.2124], ["O", "4f", 0.0814, 0.0539, 0.7634], ["O", "4f", 0.2595, 0.0538, 0.1099]], "relaxed_in": "r²SCAN+rVV10", "starting_structure": "a measured one from the Crystallography Open Database"}, "ground_state": {"method": "r²SCAN+rVV10", "program": "our DFT code", "energy_above_hull_meV_per_atom": 184, "magnetic_order": "none"}, "notes_on_the_results": {"notes": ["No conductivity was calculated, since the Boltzmann equation needs every phonon to be real.", "There are imaginary modes at 8 of the 8 wavevectors that were calculated. The lowest calculated mode is 114i cm⁻¹ at q = (1/2, 0, 1/2). It has 98% of its kinetic energy on H. H moves furthest. So the crystal would distort at 0 K, unless zero-point motion prevents it. Heat can make such a structure stable, which harmonic phonons can't show.", "The remaining notes are on the crystal's structure and ground state.", "Its volume ends 6% smaller than in the measured structure from which it began. The calculation leaves out thermal and zero-point expansion.", "In our tests on compounds of Rh, Ir, Pd, Pt or Au with oxygen or a halogen, so narrow a gap in r²SCAN+rVV10 was typically 45 to 65% narrower than HSE06's, which may itself be too wide."]}, "run_times": {"this_property": ["Our DFT code, r²SCAN+rVV10 single point, 230 runs: from 16 s (30 atoms, 192 k-points) to 77 s (60 atoms, 96 k-points) on 16 vCPUs, summing to 3.3 h.", "Our DFT code, r²SCAN DFPT permittivity and Born charges with their ground state (30 atoms, 72 k-points, further k-points of its own for the field's response): 85 s on 16 vCPUs (AMD EPYC).", "phonopy, phonon spectrum and thermal properties from given force constants (30 atoms): 13 s on 4 vCPUs (Intel Xeon).", "phonopy, phonon density of states from given force constants (30 atoms): 4 s on 4 vCPUs (Intel Xeon).", "Together these used 53 vCPU-hours."]}}